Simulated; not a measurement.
{"formula": "ZnCO3", "space_group": "R-3c", "property": "surface energy and band edges", "of": {"face": "(1 0 -1 4)", "termination": "O, with ZnCO at 0.76 Å beneath it as cut"}, "method": {"name": "r²SCAN on a slab, with HSE06 for the band edges that are marked so", "program": "dft", "known_error": "In our tests on ten faces, ionisation energies were on average 0.4 eV off in HSE06 and 0.8 in r²SCAN, and up to 1.1 and 1.7 too low (MgO), and seven faces' affinities 0.3 and 0.4 eV off on average, and up to 0.9 and 1.2; the surface energy is untested."}, "notes": ["The band edges are the crystal's own, and leave out the face's states in the gap.", "The cut breaks 11.7 Zn–O (2.11 Å) bonds per nm², for the two new faces together.", "The slab is bare and stoichiometric. A learned potential (PET-OMat) chose its cut and starting positions, from which r²SCAN relaxed it, with its middle held. A reconstruction may have been missed.", "The remaining notes are on the crystal's structure and ground state.", "The gap in r²SCAN is typically 20 to 30% too narrow, by our tests."], "caution": "The crystal's structure or ground state is in some doubt; see the notes after the results.", "values": {"surface_energy_J_per_m2": 0.49, "ionisation_energy_eV": 7.34, "electron_affinity_eV": 2.93, "ionisation_energy_hse06_eV": 8.3, "electron_affinity_hse06_eV": 2.47, "gap_at_face_eV": 4.05, "filled_surface_states_above_valence_top_eV": 0.35, "tensile_surface_stress_averaged_over_directions_N_per_m": 1.9, "outer_atoms_move_out_from_slab_middle_A": {"O": -0.03}}, "structure": {"cell": {"a": 4.65, "c": 14.959}, "sites": [["Zn", "6b", 0, 0, 0], ["C", "6a", 0, 0, 0.25], ["O", "18e", 0.2763, 0, 0.25]], "relaxed_in": "r²SCAN", "starting_structure": "a measured one from the Crystallography Open Database", "slab": {"atoms": 60, "thickness_A": 16.4, "surface_cell": {"a": 4.65, "b": 7.33, "gamma": 90.0}}}, "ground_state": {"method": "r²SCAN", "program": "dft", "energy_above_hull_meV_per_atom": 0, "magnetic_order": "none"}, "notes_on_the_results": {"notes": ["The remaining notes are on the crystal's structure and ground state.", "Learned potentials relaxed some other structures of this formula and put them higher, and DFT didn't calculate them, so one may still be lower."]}, "run_times": {"this_property": ["The learned potential PET-OMat, first guess at the structure, which DFT may not use (10 atoms): 13 s on 4 vCPUs (Intel Xeon).", "The learned potential PET-OMat, screening and relaxations of candidate slabs, 3 runs (at most 128 atoms): from 2.1 min (1 face) to 6.3 min (13 faces) on 16 vCPUs, summing to 12 min.", "r²SCAN relaxation in a fixed cell, 6 runs (cell with vacuum): from 13 s (40 atoms, 12 k-points, 6 steps) to 90 s (180 atoms, 4 k-points, 5 steps) on 16 vCPUs (AMD EPYC), summing to 4.0 min.", "r²SCAN single point, 8 runs (cell with vacuum): from 11 s (40 atoms, 15 k-points) to 68 s (180 atoms, 6 k-points) on 16 vCPUs (AMD EPYC), summing to 3.6 min.", "r²SCAN single point, 4 runs: from 7 s (10 atoms, 150 k-points) to 24 s (20 atoms, 78 k-points) on 4 vCPUs (AMD EPYC), summing to 59 s.", "r²SCAN single point with band energies, 3 runs (cell with vacuum): from 28 s (60 atoms, 15 k-points, bands at 22 k-points) to 2.5 min (180 atoms, 6 k-points, bands at 14 k-points) on 16 vCPUs (AMD EPYC), summing to 4.0 min.", "r²SCAN single point with band energies, 2 runs (10 atoms, bands at 1 k-point): 5 s (108 k-points) and 6 s (4×4×4 k-mesh) on 4 vCPUs (AMD EPYC).", "HSE06 single point with band energies (10 atoms, 4×4×4 k-mesh, bands at 2 k-points): 12 s on 16 vCPUs (AMD EPYC).", "HSE06 single point, 3 runs (cell with vacuum): from 33 s (40 atoms, 6 k-points) to 3.0 min (120 atoms, 4 k-points) on 16 vCPUs (AMD EPYC), summing to 4.9 min.", "Together these used 7.7 vCPU-hours.", "These runs were for 3 cuts of its faces together."]}}